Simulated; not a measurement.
{"formula": "ScHf5Ru4", "space_group": "P4/mmm", "property": "relaxed structure and formation energy", "method": {"name": "r²SCAN", "program": "dft", "known_error": "On alloys and other crystals with few anions or none in our tests, it missed measured formation enthalpies by 0.05 eV per atom and volumes by 1.5% on average. Its competing phases and elements may have used any of our builds. Put on one zero, their energies agreed within 0.13 meV per atom in nine of ten, but about one magnetic run in fifty ended in another state."}, "notes": ["A learned potential took the relaxation's first steps, and DFT finished it. No distortion of lower symmetry was looked for, except any that an order of spins or orbitals brings, so the crystal may be unstable against one.", "The values with spin–orbit coupling rest on a further run, with no atom moved and the spins started along c. All the others leave it out.", "The hull is built from a list of measured and predicted phases of these elements, in the same method. Most of those were relaxed by a learned potential and then loosely by DFT, which in a few left the potential's cell as it was.", "In our tests the cohesive energies of 22 transition metals missed by 0.4 eV per atom on average, and a compound carries its elements' errors in proportion.", "The states at the Fermi level are averaged over about 0.1 eV.", "A label such as Hf1 counts that element's sites, in the structure's order.", "The formation energy is relative to hcp Sc (ferromagnetic in r²SCAN, unlike the real metal; the moments lower that metal by about 40 meV per Sc atom), hcp Hf and hcp Ru.", "Our list of phases has no other structure of this formula, so none was compared.", "r²SCAN can give a metal moments that are too large, or that the real one lacks, and can choose the wrong order."], "structure": {"cell": {"a": 3.236, "c": 17.29}, "sites": [["Sc", "1a", 0, 0, 0], ["Hf", "1d", 0.5, 0.5, 0.5], ["Hf", "2h", 0.5, 0.5, 0.1275], ["Hf", "2h", 0.5, 0.5, 0.3135], ["Ru", "2g", 0, 0, 0.2192], ["Ru", "2g", 0, 0, 0.4065]], "relaxed_in": "r²SCAN", "before_relaxation": {"source": "a calculated one from the Alexandria database", "space_group": "P4/mmm", "cell": {"a": 3.246, "c": 17.239}, "sites": [["Sc", "1a", 0, 0, 0], ["Hf", "1d", 0.5, 0.5, 0.5], ["Hf", "2h", 0.5, 0.5, 0.1241], ["Hf", "2h", 0.5, 0.5, 0.3116], ["Ru", "2g", 0, 0, 0.2175], ["Ru", "2g", 0, 0, 0.4058]]}}, "values": {"formation_energy_eV_per_atom": -0.638, "energy_above_hull_meV_per_atom": 54, "cohesive_energy_eV_per_atom": 6.74, "band_gap_eV": 0.0, "states_at_fermi_level_per_eV_per_atom": 0.31, "unenhanced_sommerfeld_coefficient_mJ_per_K2_per_mol_of_atoms": 0.73, "density_g_per_cm3": 12.3, "volume_Å3_per_atom": 18.11, "magnetic_order": "antiferromagnetic", "kind_of_order_is_decided_in_this_method": true, "net_moment_μB_per_formula_unit": 0.0, "formation_energy_with_spin_orbit_eV_per_atom": -0.647, "band_gap_with_spin_orbit_eV": 0.0, "states_at_fermi_level_with_spin_orbit_per_eV_per_atom": 0.32, "dimensions_of_bonding": 3, "is_polar": false, "nearest_neighbours_Å": {"Hf–Ru": 2.78, "Sc–Hf": 3.18}, "neighbours": {"Sc": "8 Hf at 3.18 Å and 4 Sc at 3.24 Å [cuboctahedron]", "Hf1": "8 Ru at 2.80 Å and 6 Hf (2 at 3.23 and 4 at 3.24 Å)", "Hf2": "4 Ru at 2.78 Å, 4 Sc at 3.18 Å and 5 Hf (1 at 3.22 and 4 at 3.24 Å)", "Hf3": "8 Ru (4 at 2.80 and 4 at 2.81 Å) and 6 Hf (1 at 3.22, 1 at 3.23 and 4 at 3.24 Å)", "Ru1": "8 Hf (4 at 2.78 and 4 at 2.81 Å) and 5 Ru at 3.24 Å", "Ru2": "8 Hf at 2.80 Å and 6 Ru (1 at 3.23 and 5 at 3.24 Å)"}, "shortest_distances_of_other_pairs_Å": {"Sc–Ru": 3.79}, "lowest_mixture_of_other_formulas": [{"formula": "HfRu", "space_group": "Pm-3m", "share_of_atoms": 0.8, "formation_energy_eV_per_atom": -0.864, "structure_is_from": "the Materials Project"}, {"formula": "ScHf5", "space_group": "P-62m", "share_of_atoms": 0.12, "formation_energy_eV_per_atom": -0.006, "structure_is_from": "the Materials Project"}, {"formula": "Sc", "share_of_atoms": 0.08}], "energy_above_that_mixture_meV_per_atom": 54}, "run_times": {"relaxation_and_ground_state": ["The learned potential PET-MAD, first guess at the structure, which DFT may not use (10 atoms): 20 s on 4 vCPUs (AMD EPYC).", "r²SCAN single point, 7 runs (10 atoms): from 16 s (196 k-points, light settings) to 56 s (196 k-points, spin-polarised, light settings) on 4 vCPUs (Intel Xeon), summing to 4.1 min.", "r²SCAN single point, 12 runs (spin-polarised): from 20 s (10 atoms, 484 k-points) to 1.8 min (20 atoms, 98 k-points, light settings) on 16 vCPUs, summing to 10 min.", "r²SCAN relaxation, 2 runs (10 atoms, 256 k-points, spin-polarised, 5 steps): 26 to 51 s each on 16 vCPUs (Intel Xeon).", "r²SCAN single point with band energies (10 atoms, 484 k-points, bands at 141 k-points, spin-polarised): 84 s on 16 vCPUs (Intel Xeon).", "r²SCAN single point with density of states (10 atoms, 98 k-points, 784-point k-mesh for the density of states, spin-polarised): 43 s on 16 vCPUs (Intel Xeon).", "r²SCAN+SOC single point with density of states (10 atoms, 98 k-points, 784-point k-mesh for the density of states): 77 s on 16 vCPUs (Intel Xeon).", "Together these used 4.3 vCPU-hours."]}}